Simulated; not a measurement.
{"formula": "ScRhAu", "space_group": "P6_3/mmc", "property": "orbital make-up of the electronic states", "method": {"name": "r²SCAN, with Löwdin's projections of the states", "program": "our DFT code", "known_error": "In our tests on 61 crystals, our DFT code and VASP agreed within 0.05 eV on a centre and 1 point on a share nine times in ten, but another choice of orbitals often changes a share by 10 to 60% of itself, and typically moves a centre by 0.1 eV, or by 0.3 for an early metal's d and 0.7 for a metal's p."}, "notes": ["Our DFT code projects the states on free atoms' orbitals, made orthogonal by Löwdin's method, and our own script averages over energy, so counts and shares are approximate.", "A shell's centre is the mean energy of the middle 80% of its filled states, over all its element's atoms, and its marks are the means around their 10% and 90% points. Its count includes its share of the bonds, so a formally empty shell has one too.", "Energies are from the Fermi level, and states are counted down to −12 eV, or −17 for Sc 3d. A shell may have gaps between its marks, so its centre is a mean and needn't be a level. Weight in a distant band can pull a mark far out, and the centre too.", "Densities of states are of both spins, and are converged to about 5%, except beside narrow peaks and in dips. Those at the Fermi level are averaged over about 0.1 eV, so beside a steep edge they take in its tail.", "The rest of the states lies in shells that aren't named, such as most elements' outer s, or in no orbital, as between the atoms. Most metals' empty p shells aren't projected on, so their neighbours' counts and shares take in part of that weight.", "The d shell of Sc is wide enough to take in part of the neighbours' states, so its weight in the filled states and at the Fermi level can be too high.", "These states are calculated without spin–orbit coupling, which would split Au 5d."], "structure": {"cell": {"a": 4.59, "c": 5.498}, "sites": [["Sc", "2c", "1/3", "2/3", 0.25], ["Rh", "2d", "1/3", "2/3", 0.75], ["Au", "2a", 0, 0, 0]], "relaxed_in": "r²SCAN", "starting_structure": "a calculated one from the Alexandria database"}, "values": {"filled_shells": {"Sc 3d": {"electrons_per_atom": 1.8, "centre_eV": -2.83, "lower_mark_eV": -5.7, "upper_mark_eV": -0.7}, "Rh 4d": {"electrons_per_atom": 8.6, "centre_eV": -2.23, "lower_mark_eV": -4.3, "upper_mark_eV": -1.2}, "Au 5d": {"electrons_per_atom": 9.6, "centre_eV": -5.17, "lower_mark_eV": -6.2, "upper_mark_eV": -2.9}}, "states_at_the_fermi_level_per_eV_per_atom": 0.49, "mean_states_per_eV_per_atom_in_ranges_from_the_fermi_level": {"−1.5 to 0 eV": 0.54, "−0.3 to 0 eV": 0.5, "0 to 0.3 eV": 0.52, "0 to 1.5 eV": 0.63}, "shares_at_the_fermi_level_percent": {"Sc 3d": 30, "Rh 4d": 29, "Au 5d": 6, "the rest": 36}, "states_at_the_fermi_level_per_eV_per_atom_of_its_element": {"Sc 3d": 0.45, "Rh 4d": 0.42, "Au 5d": 0.083}}, "ground_state": {"method": "r²SCAN", "program": "our DFT code", "energy_above_hull_meV_per_atom": 90, "magnetic_order": "none"}, "notes_on_the_results": {"notes": ["Within 1.5 eV of the Fermi level the density of states, per eV and atom and averaged over about 0.1 eV, is highest (1.30) at the lower end of that range. Within 1.5 eV of the Fermi level it is lowest (0.10) at −0.80 eV."]}, "run_times": {"this_property": ["Our DFT code, r²SCAN single point with density of states (6 atoms, 567 k-points, 3,468-point k-mesh for the density of states): 61 s on 4 vCPUs (Intel Xeon)."]}}